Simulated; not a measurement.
{"formula": "Mg3AgIn4", "space_group": "C2/m", "property": "electric field gradients and quadrupole couplings", "method": {"name": "r²SCAN", "program": "dft", "known_error": "In our tests on 74 crystals, 83 quadrupole couplings of various elements lay typically 10% from the measured ones, and within 25% four times in five, though small ones can be far off."}, "notes": ["Spin–orbit coupling is left out, which can move the gradients at and beside In. In our tests it moved some heavy elements' by next to nothing, and Bi's in Bi₂Se₃ by over half."], "caution": "Some of these results are doubtful; see the notes after them.", "structure": {"cell": {"a": 26.099, "b": 3.178, "c": 4.567, "beta": 91.74}, "sites": [["Mg", "2a", 0, 0, 0], ["Mg", "4i", 0.1507, 0, 0.7405], ["Ag", "2d", 0, 0.5, 0.5], ["In", "4i", 0.2819, 0, 0.7531], ["In", "4i", 0.4032, 0, 0.7698]], "relaxed_in": "r²SCAN", "starting_structure": "a calculated one from the Alexandria database"}, "values": {"sites": null}, "ground_state": {"method": "r²SCAN", "program": "dft", "energy_above_hull_meV_per_atom": 100, "magnetic_order": "none"}, "notes_on_the_results": {"notes": ["The gradients are for atoms at rest. Vzz is the tensor's principal value of largest size, in 10²¹ V/m², and η its asymmetry. C_Q is the size of eQVzz/h, for ¹¹⁵In, which has spin 9/2 and Q = +772 mb (Stone, IAEA, INDC(NDS)-0833, 2021). A site's number counts its element's sites in the structure's order. None is given as a value, since a gradient at In didn't settle.", "The gradient at In1 didn't settle, since its Vzz of about −1.43 changes by 0.39 on a coarser mesh of k-points.", "At In2, Vzz = +1.89 along b (towards a neighbouring In) and η = 0.73, so ¹¹⁵In has C_Q = 35.2 MHz and its highest NQR line at 5.60 MHz. A coarser mesh of k-points changes it by 20%.", "By Löwdin's projections, In2's p orbital along the axis of Vzz holds 0.80 electrons, and the two across it 0.97 each on average. These counts move charge from anions to cations, so they compare only between sites with like neighbours, and to about 0.03 electron. In our tests an imbalance of under 0.2 electron followed the gradient poorly.", "Vzz at other sites: Mg1 +1.73, Mg2 +0.83, Ag −6.36 (with η = 0.84, so of unsure sign).", "At another element's site that isn't called unsure, a coarser mesh of k-points may change the gradient by up to a quarter, or by 0.04 × 10²¹ V/m² where it is small.", "The remaining notes are on the crystal's structure and ground state.", "Started from a learned potential's guess instead, DFT relaxes the crystal into another form, with space group C2/m and 22.40 Å³ per atom, which is 46 meV per atom lower, and which the energy above the hull doesn't count."]}, "run_times": {"this_property": ["r²SCAN single point with electric field gradients, 2 runs (8 atoms): 18 s (960 k-points) and 31 s (2,700 k-points) on 16 vCPUs (AMD EPYC).", "r²SCAN single point (8 atoms, 512 k-points): 15 s on 16 vCPUs (AMD EPYC).", "Together these used 17 vCPU-minutes."]}}